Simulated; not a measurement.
{"formula": "KMgCl2F", "space_group": "P4/mmm", "property": "relaxed structure and formation energy", "method": {"name": "r²SCAN", "program": "dft", "known_error": "On oxides and halides in our tests, it missed measured formation enthalpies by 0.07 eV per atom and volumes by 1% on average. Its competing phases and elements may have used any of our builds. Put on one zero, their energies agreed within 0.13 meV per atom in nine of ten, but about one magnetic run in fifty ended in another state."}, "notes": ["A learned potential took the relaxation's first steps, and DFT finished it. No distortion of lower symmetry was looked for, except any that an order of spins or orbitals brings, so the crystal may be unstable against one.", "The hull is built from a list of measured and predicted phases of these elements, in the same method. Most of those were relaxed by a learned potential and then loosely by DFT, which in a few left the potential's cell as it was.", "The formation energy is relative to bcc K, hcp Mg, Cl₂ molecules and F₂ molecules.", "Our list of phases has no other structure of this formula, so none was compared.", "The gap of a halide in r²SCAN is typically 25 to 35% too narrow, by our tests."], "structure": {"cell": {"a": 5.115, "c": 3.862}, "sites": [["K", "1a", 0, 0, 0], ["Mg", "1d", 0.5, 0.5, 0.5], ["Cl", "2e", 0, 0.5, 0.5], ["F", "1c", 0.5, 0.5, 0]], "relaxed_in": "r²SCAN", "before_relaxation": {"source": "a calculated one from the Alexandria database", "space_group": "P4/mmm", "cell": {"a": 5.166, "c": 3.922}, "sites": [["K", "1a", 0, 0, 0], ["Mg", "1d", 0.5, 0.5, 0.5], ["Cl", "2e", 0, 0.5, 0.5], ["F", "1c", 0.5, 0.5, 0]]}}, "values": {"formation_energy_eV_per_atom": -2.665, "energy_above_hull_meV_per_atom": 47, "cohesive_energy_eV_per_atom": 3.87, "band_gap_eV": 6.15, "gap_is_direct": false, "least_direct_gap_eV": 6.19, "density_g_per_cm3": 2.52, "volume_Å3_per_atom": 20.21, "magnetic_order": "none", "dimensions_of_bonding": 3, "is_polar": false, "nearest_neighbours_Å": {"Mg–F": 1.93, "Mg–Cl": 2.56, "K–Cl": 3.2}, "neighbours": {"K": "8 Cl at 3.20 Å [KCl₈ cube]", "Mg": "2 F at 1.93 Å (180° apart) and 4 Cl at 2.56 Å [MgF₂Cl₄ octahedron]", "Cl": "2 Mg at 2.56 Å (180° apart) and 4 K at 3.20 Å", "F": "2 Mg at 1.93 Å (180° apart)"}, "shortest_distances_of_other_pairs_Å": {"K–K": 3.86, "Mg–Mg": 3.86}, "lowest_mixture_of_other_formulas": [{"formula": "K4MgCl6", "space_group": "R-3c", "share_of_atoms": 0.367, "formation_energy_eV_per_atom": -2.238, "structure_is_from": "Alexandria"}, {"formula": "KMgCl3", "space_group": "Pnma", "share_of_atoms": 0.333, "formation_energy_eV_per_atom": -2.223, "structure_is_from": "Alexandria"}, {"formula": "MgF2", "space_group": "P4_2/mnm", "share_of_atoms": 0.3, "formation_energy_eV_per_atom": -3.835, "structure_is_from": "the Materials Project"}], "energy_above_that_mixture_meV_per_atom": 47}, "notes_on_the_results": {"notes": ["Through its 4 Cl and 2 F, Mg shares corners with 6 Mg (Mg–F/Cl–Mg 180°). That count leaves out K.", "No moments survive from a start with parallel spins.", "The band gap is indirect, from A to Γ. The least direct gap lies at Γ."]}, "run_times": {"relaxation_and_ground_state": ["The learned potential PET-MAD, first guess at the structure, which DFT may not use (5 atoms): 11 s on 4 vCPUs (Intel Xeon).", "r²SCAN single point, 2 runs (5 atoms): 7 s (96 k-points, spin-polarised) and 9 s (350 k-points) on 4 vCPUs (Intel Xeon).", "r²SCAN relaxation (5 atoms, 96 k-points, 4 steps): 14 s on 4 vCPUs (Intel Xeon).", "r²SCAN single point with band energies, 3 runs (5 atoms, 96 k-points): from 6 s (bands at 12 k-points) to 10 s (bands at 77 k-points) on 4 vCPUs (Intel Xeon), summing to 22 s.", "Together these used 4.2 vCPU-minutes."]}}